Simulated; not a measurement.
{"formula": "Ca2Pt3Ga", "space_group": "R-3m", "property": "relaxed structure and formation energy", "method": {"name": "r²SCAN", "program": "our DFT code", "known_error": "On alloys and other crystals with few anions or none in our tests, it missed measured formation enthalpies by 0.05 eV per atom and volumes by 1.5% on average. Its competing phases and elements may have used any of our builds. Put on one zero, their energies agreed within 0.13 meV per atom in nine of ten, but about one magnetic run in fifty ended in another state."}, "notes": ["A learned potential took the relaxation's first steps, and DFT finished it. No distortion of lower symmetry was looked for, except any that an order of spins or orbitals brings, so the crystal may be unstable against one.", "The values with spin–orbit coupling rest on a further run, with no atom moved. All the others leave it out. In our tests on six compounds, our DFT code and VASP differed by 0.01 eV per atom on average in the coupling's effect on the formation energy.", "The hull is built from a list of measured and predicted phases of these elements, in the same method. Most of those were relaxed by a learned potential and then loosely by DFT, which in a few left the potential's cell as it was.", "In our tests the cohesive energies of 22 transition metals missed by 0.4 eV per atom on average, and a compound carries its elements' errors in proportion.", "The states at the Fermi level are averaged over about 0.1 eV.", "The formation energy is relative to fcc Ca, fcc Pt and α-Ga.", "Our list of phases has no other structure of this formula, so none was compared."], "values": {"formation_energy_eV_per_atom": -1.05, "energy_above_hull_meV_per_atom": 0, "cohesive_energy_eV_per_atom": 5.06, "band_gap_eV": 0.0, "states_at_fermi_level_per_eV_per_atom": 0.38, "unenhanced_sommerfeld_coefficient_mJ_per_K2_per_mol_of_atoms": 0.89, "density_g_per_cm3": 11.0, "volume_Å3_per_atom": 18.5, "magnetic_order": "none", "formation_energy_with_spin_orbit_eV_per_atom": -1.021, "band_gap_with_spin_orbit_eV": 0.0, "states_at_fermi_level_with_spin_orbit_per_eV_per_atom": 0.44, "dimensions_of_bonding": 3, "is_polar": false, "nearest_neighbours_Å": {"Pt–Ga": 2.61, "Ca–Pt": 3.03}, "neighbours": {"Ca": "9 Pt (3 at 3.03 and 6 at 3.19 Å), 4 Ca (1 at 3.09 and 3 at 3.38 Å) and 3 Ga at 3.26 Å", "Pt": "2 Ga at 2.61 Å, 4 Pt at 2.79 Å and 6 Ca (2 at 3.03 and 4 at 3.19 Å) [icosahedron]", "Ga": "6 Pt at 2.61 Å and 6 Ca at 3.26 Å [icosahedron]"}, "lowest_mixture_of_other_formulas": [{"formula": "Ca2Pt2Ga", "space_group": "C2/c", "share_of_atoms": 0.417, "formation_energy_eV_per_atom": -1.052, "structure_is_from": "the Materials Project"}, {"formula": "CaPt2Ga", "space_group": "R-3m", "share_of_atoms": 0.333, "formation_energy_eV_per_atom": -1.009, "structure_is_by_analogy": true}, {"formula": "CaPt2", "space_group": "Fd-3m", "share_of_atoms": 0.25, "formation_energy_eV_per_atom": -1.024, "structure_is_from": "the Materials Project"}], "energy_above_that_mixture_meV_per_atom": -19}, "structure": {"cell": {"a": 5.58, "c": 12.347}, "sites": [["Ca", "6c", 0, 0, 0.375], ["Pt", "9d", 0.5, 0, 0.5], ["Ga", "3a", 0, 0, 0]], "relaxed_in": "r²SCAN", "before_relaxation": {"source": "a calculated one from the Alexandria database", "space_group": "R-3m", "cell": {"a": 5.624, "c": 12.478}, "sites": [["Ca", "6c", 0, 0, 0.375], ["Pt", "9d", 0.5, 0, 0.5], ["Ga", "3a", 0, 0, 0]]}}, "notes_on_the_results": {"notes": ["The relaxed crystal is itself among the listed phases, one from Alexandria.", "No lower state came from starting with parallel spins."]}, "run_times": {"relaxation_and_ground_state": ["The learned potential PET-MAD, first guess at the structure, which DFT may not use (6 atoms): 12 s on 4 vCPUs (AMD EPYC).", "Our DFT code, r²SCAN single point, 5 runs (6 atoms): from 8 s (80 k-points, spin-polarised) to 11 s (784 k-points) on 4 vCPUs (AMD EPYC), summing to 46 s.", "Our DFT code, r²SCAN relaxation (6 atoms, 7×7×7 k-mesh, 5 steps): 14 s on 4 vCPUs (AMD EPYC).", "Our DFT code, r²SCAN single point with band energies (6 atoms, 500 k-points, bands at 247 k-points): 24 s on 4 vCPUs (AMD EPYC).", "Our DFT code, r²SCAN single point with density of states (6 atoms, 243 k-points, 1,944-point k-mesh for the density of states): 13 s on 4 vCPUs (AMD EPYC).", "Our DFT code, r²SCAN+SOC single point with density of states (6 atoms, 243 k-points, 1,944-point k-mesh for the density of states): 19 s on 16 vCPUs (AMD EPYC).", "Together these used 12 vCPU-minutes."]}}